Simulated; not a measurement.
{"material": "amorphous Ga₀.₉Ta₀.₁O₁.₆ on monolayer MoSe₂", "family": "amorphous insulators on monolayer channels", "design": {"channel": "MoSe2", "host": "Ga", "guest": "Ta", "share": 0.1, "nitrogen": 0}, "what": "one periodic stack of amorphous Ga₀.₉Ta₀.₁O₁.₆ and monolayer MoSe₂, with two interfaces", "formula": "Ga49Mo12Ta5H8O90Se24", "method": "A stack is periodic, with one perfect trigonal prismatic sheet of 12 formula units between the two faces of a film of the insulator. The film was melted and quenched alone by the learned potential PET-MAD, with every mass set to 25 u, and four hydrogens on each face, which extra anions balance (two H₂O in an oxide). Restraints kept it within 21 Å, the anions apart, and each hydrogen on an anion near its face. That potential, with D3's dispersion, laid the sheet on the film and set the stack's height. Then r²SCAN+rVV10 relaxed its atoms for up to about eight steps at Γ, and r²SCAN at one other k-point lined up the sheet and the film's middle by the potentials at their atoms. The insulator's edges are medians over 6 cells of the glass alone, which PET-MAD quenched and r²SCAN relaxed. They are from PBE0 with 1/ε∞ of exact exchange, in one snapshot of PET-MAD's zero-point and 300 K vibrations. The sheet is cut from the 2H crystal, as r²SCAN+rVV10 relaxes that. Its edges are the free sheet's in HSE06, each moved as spin–orbit coupling moves r²SCAN's. The code is our DFT code, but for the crystal, the spin–orbit shifts and the glass's ε∞, which are VASP's.", "check_against_measurements": {"summary": "This method failed its check, against 20 barriers for holes by photoemission on MoS₂ and WS₂ of one or more layers. A change of insulator was 1.31 eV off (root mean square), where 0.5 was allowed and predicting no change gives 1.28. The values were 1.0 eV off, and the worst, one each of TiO₂ and ZnO, 2.5 eV. Three changes of channel on silica were 0.95 eV off, against 0.57. Six conduction edges by internal photoemission were from 0.4 eV too low to 1.4 eV too high. These figures are from before hydrogen was tethered to the anions in the melt. The channel's gap, which the barrier for electrons subtracts, is unchecked, as are the density, the permittivity and the bonds.", "properties": {}}, "caveats": ["The barriers rest on the dipoles of the film's faces, which the potential and the assumed amount of hydrogen set, and the standard errors leave that out. The potential feels no long-range field, and nothing keeps a film unpolarised. So a stack's barriers are for the film's middle, between faces whose own can differ by 2 eV. An insulator that is grown on a sheet may meet it quite differently, and its screening of the sheet's gap isn't included.", "A stack has a gap if r²SCAN gives it over 0.3 eV at its one k-point. The others are averaged in, and the mean is unsound if they are the majority.", "By our own rule, a cell is partly crystallised if its cations' strongest Bragg peak is over half a perfect crystal's. Glassy ones have 0.15 to 0.4 of it, and some lie between.", "The hybrid's gaps of these glasses can miss those of real films by about 2 eV either way. Silica's is 9.9 eV against a measured 8.9 (Afanas'ev and Stesmans, 2000).", "The quick quench leaves defects in some films, such as molecules of water, or silicon with under four anions."], "this_stack": {"electron_barrier_ev": 0.641, "hole_barrier_ev": 2.565, "r2scan_gap_at_one_k_point_ev": 1.996}, "mean_of_all_stacks": {"electron_barrier_ev": 0.039, "hole_barrier_ev": 3.161, "percent_with_a_gap": 100.0}, "partly_crystallised": false, "strongest_bragg_peak_of_the_cations": 0.219, "closest_pair_across_without_hydrogen": {"atoms": "Se–O", "angstrom": 2.95}, "hydrogens_on_no_anion": 0, "oxygens_with_two_or_more_hydrogens": 1, "quench_ps": 15.3, "structure_from_learned_potential": {"lattice_angstrom": [[11.46, 0.0, 0.0], [-5.73, 9.924, 0.0], [0.0, 0.0, 25.855]], "sites_fractional": [["Mo", 0.1792, 0.6858, 0.0588], ["Se", 0.8485, 0.3553, 0.9967], ["Se", 0.8452, 0.3522, 0.1226], ["Mo", 0.3458, 0.02, 0.0578], ["Se", 0.013, 0.6857, 0.9947], ["Se", 0.0133, 0.6875, 0.123], ["Mo", 0.1797, 0.1859, 0.0581], ["Se", 0.8459, 0.8517, 0.9938], ["Se", 0.8459, 0.8525, 0.1222], ["Mo", 0.3467, 0.5193, 0.0588], ["Se", 0.0131, 0.1871, 0.9943], ["Se", 0.0127, 0.184, 0.1222], ["Mo", 0.5136, 0.8517, 0.0582], ["Se", 0.1796, 0.5193, 0.9949], ["Se", 0.1803, 0.5199, 0.123], ["Mo", 0.5128, 0.3529, 0.0579], ["Se", 0.1788, 0.0191, 0.994], ["Se", 0.1797, 0.0197, 0.1221], ["Mo", 0.6795, 0.6857, 0.0583], ["Se", 0.346, 0.3531, 0.9941], ["Se", 0.3464, 0.352, 0.1224], ["Mo", 0.8462, 0.0183, 0.0577], ["Se", 0.5128, 0.6853, 0.9943], ["Se", 0.5136, 0.6859, 0.1226], ["Mo", 0.679, 0.1848, 0.0584], ["Se", 0.3459, 0.8516, 0.9943], ["Se", 0.3479, 0.8544, 0.1215], ["Mo", 0.8468, 0.5214, 0.0593], ["Se", 0.5139, 0.186, 0.9936], ["Se", 0.5123, 0.1865, 0.1209], ["Mo", 0.0128, 0.8526, 0.0583], ["Se", 0.6811, 0.5199, 0.9944], ["Se", 0.6783, 0.5191, 0.1227], ["Mo", 0.0144, 0.3527, 0.0593], ["Se", 0.679, 0.0189, 0.9942], ["Se", 0.6805, 0.0182, 0.1214], ["O", 0.459, 0.5186, 0.3688], ["O", 0.7577, 0.0685, 0.5256], ["O", 0.2069, 0.2411, 0.3145], ["Ga", 0.1069, 0.2117, 0.5691], ["O", 0.3891, 0.1826, 0.2356], ["O", 0.2095, 0.7671, 0.721], ["O", 0.6577, 0.9275, 0.7208], ["Ga", 0.3651, 0.8225, 0.3044], ["Ta", 0.2273, 0.9677, 0.7284], ["O", 0.2068, 0.4601, 0.2578], ["Ga", 0.9805, 0.9175, 0.5123], ["O", 0.9036, 0.0004, 0.4184], ["O", 0.9669, 0.1864, 0.3309], ["Ga", 0.7499, 0.3057, 0.8331], ["O", 0.6996, 0.4526, 0.6956], ["O", 0.7234, 0.6778, 0.4294], ["Ga", 0.3756, 0.4961, 0.5353], ["Ga", 0.5248, 0.1362, 0.7663], ["Ga", 0.8274, 0.2423, 0.5586], ["O", 0.7672, 0.8086, 0.7952], ["Ga", 0.1766, 0.4411, 0.4231], ["O", 0.3571, 0.9786, 0.5699], ["O", 0.0114, 0.8803, 0.5809], ["O", 0.7346, 0.5124, 0.3456], ["O", 0.3663, 0.9652, 0.7727], ["O", 0.4638, 0.4691, 0.2769], ["O", 0.257, 0.3123, 0.5245], ["Ga", 0.6886, 0.108, 0.3682], ["O", 0.0081, 0.0914, 0.5169], ["O", 0.6651, 0.3653, 0.2586], ["Ga", 0.4375, 0.7841, 0.4809], ["O", 0.5556, 0.1332, 0.696], ["O", 0.6886, 0.2525, 0.5136], ["O", 0.4895, 0.8116, 0.8028], ["O", 0.7623, 0.6211, 0.6109], ["Ga", 0.7076, 0.6566, 0.5052], ["Ga", 0.9313, 0.4476, 0.4749], ["O", 0.9363, 0.2694, 0.2362], ["O", 0.7432, 0.8678, 0.6261], ["Ga", 0.9861, 0.5591, 0.8116], ["O", 0.2441, 0.7543, 0.3533], ["O", 0.2465, 0.5251, 0.5671], ["O", 0.1664, 0.3414, 0.8092], ["O", 0.9779, 0.2422, 0.6008], ["O", 0.9544, 0.3143, 0.5039], ["Ga", 0.6421, 0.1109, 0.4706], ["O", 0.0539, 0.2748, 0.7197], ["Ga", 0.2302, 0.403, 0.745], ["Ga", 0.5897, 0.5143, 0.6454], ["Ga", 0.2049, 0.9934, 0.5918], ["O", 0.2099, 0.0333, 0.515], ["O", 0.0697, 0.9687, 0.3548], ["O", 0.1667, 0.6697, 0.8252], ["O", 0.2517, 0.1799, 0.4112], ["O", 0.7812, 0.3509, 0.6016], ["Ga", 0.4218, 0.8631, 0.5993], ["O", 0.7542, 0.2086, 0.8884], ["Ga", 0.6623, 0.2997, 0.6603], ["O", 0.7282, 0.2116, 0.3096], ["Ga", 0.3679, 0.2802, 0.2897], ["Ga", 0.3522, 0.5329, 0.3098], ["O", 0.2027, 0.1568, 0.6133], ["Ga", 0.6399, 0.3667, 0.4849], ["Ga", 0.2834, 0.2011, 0.4814], ["O", 0.4266, 0.7355, 0.6532], ["O", 0.8501, 0.4949, 0.8635], ["O", 0.2598, 0.7506, 0.4937], ["Ga", 0.1019, 0.8716, 0.4047], ["Ga", 0.3121, 0.942, 0.4967], ["Ga", 0.3253, 0.5462, 0.6381], ["O", 0.693, 0.9424, 0.8747], ["O", 0.5091, 0.3238, 0.6348], ["O", 0.7351, 0.519, 0.5248], ["O", 0.6001, 0.2894, 0.8031], ["O", 0.605, 0.9938, 0.6151], ["O", 0.7938, 0.4505, 0.438], ["O", 0.6669, 0.9422, 0.3554], ["O", 0.1887, 0.9317, 0.6595], ["O", 0.627, 0.1317, 0.2137], ["O", 0.0658, 0.5148, 0.4264], ["Ga", 0.8641, 0.8056, 0.6251], ["O", 0.2433, 0.7829, 0.2414], ["Ga", 0.7636, 0.1235, 0.2491], ["Ta", 0.5351, 0.174, 0.2641], ["O", 0.4583, 0.5254, 0.6006], ["Ga", 0.9896, 0.3221, 0.6648], ["O", 0.999, 0.6957, 0.377], ["Ga", 0.6723, 0.0647, 0.6796], ["O", 0.9907, 0.8113, 0.4628], ["O", 0.3176, 0.4035, 0.6844], ["O", 0.1422, 0.4997, 0.662], ["O", 0.4705, 0.0006, 0.298], ["O", 0.9893, 0.5573, 0.5355], ["Ga", 0.0491, 0.3525, 0.2999], ["Ga", 0.6857, 0.9102, 0.5641], ["O", 0.4827, 0.9626, 0.4812], ["O", 0.5002, 0.7901, 0.5487], ["O", 0.8919, 0.7802, 0.694], ["O", 0.2948, 0.5898, 0.7503], ["O", 0.8081, 0.2416, 0.6824], ["O", 0.2824, 0.9676, 0.4244], ["O", 0.5967, 0.6288, 0.6956], ["Ga", 0.495, 0.5939, 0.4317], ["O", 0.7308, 0.9547, 0.2445], ["O", 0.566, 0.7784, 0.4375], ["O", 0.2288, 0.7413, 0.6029], ["Ta", 0.0829, 0.135, 0.3687], ["O", 0.6327, 0.0781, 0.8034], ["Ga", 0.9217, 0.1463, 0.4668], ["Ga", 0.1429, 0.6618, 0.6626], ["Ga", 0.6068, 0.5548, 0.3256], ["Ga", 0.4103, 0.1451, 0.3988], ["O", 0.0846, 0.2579, 0.427], ["O", 0.4658, 0.2614, 0.4633], ["Ta", 0.6978, 0.9269, 0.8014], ["O", 0.5257, 0.5368, 0.4945], ["O", 0.7018, 0.7432, 0.3308], ["Ga", 0.8586, 0.6023, 0.7], ["Ga", 0.0894, 0.6002, 0.3622], ["O", 0.0836, 0.934, 0.7709], ["Ga", 0.7379, 0.8536, 0.399], ["Ga", 0.7892, 0.4069, 0.3087], ["O", 0.8621, 0.0843, 0.7941], ["O", 0.9711, 0.4674, 0.3143], ["Ga", 0.8524, 0.5331, 0.5833], ["Ga", 0.6389, 0.8415, 0.2957], ["Ta", 0.3125, 0.7426, 0.7785], ["O", 0.5713, 0.1415, 0.4056], ["Ga", 0.832, 0.612, 0.4054], ["O", 0.7896, 0.1566, 0.4279], ["Ga", 0.9073, 0.8076, 0.7652], ["Ga", 0.5991, 0.7782, 0.6761], ["O", 0.9181, 0.3754, 0.7968], ["O", 0.4491, 0.7215, 0.2914], ["Ga", 0.1723, 0.6285, 0.5464], ["O", 0.3266, 0.5542, 0.4617], ["O", 0.1967, 0.4798, 0.3513], ["O", 0.7829, 0.8285, 0.5265], ["O", 0.3194, 0.1551, 0.7203], ["O", 0.9649, 0.5969, 0.6479], ["Ga", 0.3378, 0.2591, 0.6622], ["O", 0.4615, 0.2262, 0.3334], ["Ga", 0.9915, 0.2585, 0.7882], ["O", 0.9202, 0.6444, 0.7689], ["H", 0.1924, 0.8288, 0.2454], ["H", 0.218, 0.4228, 0.226], ["H", 0.2869, 0.8091, 0.2074], ["H", 0.9366, 0.3299, 0.2099], ["H", 0.7977, 0.5396, 0.8619], ["H", 0.5849, 0.0507, 0.836], ["H", 0.7287, 0.0345, 0.8873], ["H", 0.8049, 0.2698, 0.9159]]}, "structure_after_r2scan": {"lattice_angstrom": [[11.46, 0.0, 0.0], [-5.73, 9.924, 0.0], [0.0, 0.0, 25.855]], "sites_fractional": [["Mo", 0.2488, 0.7438, 0.0572], ["Se", 0.9164, 0.411, 0.9938], ["Se", 0.9158, 0.411, 0.1216], ["Mo", 0.416, 0.0786, 0.0572], ["Se", 0.0825, 0.7439, 0.9927], ["Se", 0.0822, 0.7451, 0.1212], ["Mo", 0.25, 0.2448, 0.057], ["Se", 0.9157, 0.9114, 0.9928], ["Se", 0.9169, 0.911, 0.1219], ["Mo", 0.4166, 0.578, 0.0574], ["Se", 0.083, 0.2447, 0.9929], ["Se", 0.0849, 0.245, 0.1219], ["Mo", 0.5831, 0.9099, 0.0581], ["Se", 0.2496, 0.5775, 0.993], ["Se", 0.2499, 0.5778, 0.1217], ["Mo", 0.5828, 0.4118, 0.0568], ["Se", 0.2497, 0.0781, 0.9926], ["Se", 0.2486, 0.0774, 0.1212], ["Mo", 0.7494, 0.7449, 0.0575], ["Se", 0.4162, 0.4118, 0.9926], ["Se", 0.4164, 0.4109, 0.1217], ["Mo", 0.9177, 0.078, 0.0577], ["Se", 0.5829, 0.7447, 0.9931], ["Se", 0.583, 0.7435, 0.1224], ["Mo", 0.7484, 0.2438, 0.0577], ["Se", 0.4171, 0.911, 0.9933], ["Se", 0.4155, 0.9112, 0.1213], ["Mo", 0.9157, 0.5781, 0.0574], ["Se", 0.5828, 0.2446, 0.9927], ["Se", 0.5819, 0.2464, 0.121], ["Mo", 0.0826, 0.9112, 0.0568], ["Se", 0.7499, 0.579, 0.9929], ["Se", 0.7489, 0.5778, 0.1216], ["Mo", 0.0835, 0.4109, 0.0576], ["Se", 0.7496, 0.0763, 0.9944], ["Se", 0.7512, 0.0777, 0.1215], ["O", 0.4419, 0.5025, 0.37], ["O", 0.7404, 0.0532, 0.5262], ["O", 0.1907, 0.2257, 0.3152], ["Ga", 0.0909, 0.2005, 0.5692], ["O", 0.3711, 0.1627, 0.2363], ["O", 0.1941, 0.7549, 0.7212], ["O", 0.6403, 0.9145, 0.7215], ["Ga", 0.3517, 0.8087, 0.3026], ["Ta", 0.2109, 0.956, 0.7285], ["O", 0.1873, 0.4435, 0.2585], ["Ga", 0.962, 0.9055, 0.5126], ["O", 0.8875, 0.9847, 0.4199], ["O", 0.9512, 0.1716, 0.3315], ["Ga", 0.7331, 0.2978, 0.8332], ["O", 0.6844, 0.4404, 0.6955], ["O", 0.7075, 0.6623, 0.4303], ["Ga", 0.36, 0.4829, 0.5364], ["Ga", 0.5069, 0.1241, 0.7672], ["Ga", 0.8081, 0.227, 0.5586], ["O", 0.7506, 0.7978, 0.7957], ["Ga", 0.1612, 0.4279, 0.4233], ["O", 0.3391, 0.9628, 0.5701], ["O", 0.9948, 0.8698, 0.5813], ["O", 0.7149, 0.4935, 0.346], ["O", 0.349, 0.9533, 0.7731], ["O", 0.4449, 0.451, 0.2777], ["O", 0.2408, 0.3001, 0.5245], ["Ga", 0.6652, 0.0874, 0.3676], ["O", 0.992, 0.0798, 0.5171], ["O", 0.6464, 0.346, 0.2592], ["Ga", 0.4192, 0.7672, 0.4813], ["O", 0.538, 0.1201, 0.6968], ["O", 0.6671, 0.2332, 0.5145], ["O", 0.4721, 0.8001, 0.8036], ["O", 0.7456, 0.6087, 0.6107], ["Ga", 0.6928, 0.6418, 0.5061], ["Ga", 0.9163, 0.4357, 0.475], ["O", 0.9161, 0.2536, 0.2364], ["O", 0.7246, 0.8535, 0.6265], ["Ga", 0.9697, 0.5496, 0.8119], ["O", 0.2178, 0.741, 0.3463], ["O", 0.2287, 0.5093, 0.568], ["O", 0.1466, 0.3302, 0.8099], ["O", 0.9608, 0.2294, 0.6008], ["O", 0.9346, 0.2993, 0.5036], ["Ga", 0.6238, 0.0941, 0.4706], ["O", 0.0348, 0.2603, 0.7202], ["Ga", 0.2106, 0.3901, 0.7454], ["Ga", 0.5735, 0.5011, 0.646], ["Ga", 0.1886, 0.9814, 0.5918], ["O", 0.1956, 0.0213, 0.5156], ["O", 0.0517, 0.9533, 0.356], ["O", 0.15, 0.6592, 0.8257], ["O", 0.234, 0.1634, 0.4119], ["O", 0.7637, 0.3368, 0.6019], ["Ga", 0.4041, 0.8484, 0.5996], ["O", 0.7485, 0.2071, 0.8882], ["Ga", 0.6456, 0.2862, 0.661], ["O", 0.7115, 0.1941, 0.3093], ["Ga", 0.3501, 0.2619, 0.2898], ["Ga", 0.3342, 0.5159, 0.3101], ["O", 0.1871, 0.1456, 0.6133], ["Ga", 0.6226, 0.3498, 0.4857], ["Ga", 0.2676, 0.1882, 0.482], ["O", 0.4094, 0.7212, 0.6542], ["O", 0.8329, 0.486, 0.8633], ["O", 0.2418, 0.7353, 0.4944], ["Ga", 0.0829, 0.8556, 0.4057], ["Ga", 0.2946, 0.9266, 0.4969], ["Ga", 0.3077, 0.5324, 0.639], ["O", 0.6754, 0.9326, 0.8755], ["O", 0.4922, 0.3103, 0.6355], ["O", 0.7193, 0.5032, 0.5251], ["O", 0.5824, 0.2785, 0.8032], ["O", 0.586, 0.9793, 0.6156], ["O", 0.7755, 0.4324, 0.4384], ["O", 0.6517, 0.9244, 0.3558], ["O", 0.1736, 0.9202, 0.6595], ["O", 0.6024, 0.1071, 0.2135], ["O", 0.0514, 0.5029, 0.4269], ["Ga", 0.8471, 0.7935, 0.6251], ["O", 0.2608, 0.7805, 0.2331], ["Ga", 0.7443, 0.105, 0.2472], ["Ta", 0.5175, 0.1555, 0.2645], ["O", 0.4408, 0.5109, 0.6017], ["Ga", 0.9711, 0.3075, 0.665], ["O", 0.9801, 0.6788, 0.3788], ["Ga", 0.6533, 0.0506, 0.68], ["O", 0.9761, 0.7991, 0.4646], ["O", 0.299, 0.3895, 0.6853], ["O", 0.1238, 0.4853, 0.663], ["O", 0.4625, 0.987, 0.3023], ["O", 0.9724, 0.5422, 0.5363], ["Ga", 0.0296, 0.3364, 0.2999], ["Ga", 0.6671, 0.8949, 0.5644], ["O", 0.4647, 0.9458, 0.4817], ["O", 0.4818, 0.7743, 0.5494], ["O", 0.8753, 0.7691, 0.694], ["O", 0.2773, 0.5765, 0.7515], ["O", 0.7902, 0.2273, 0.6828], ["O", 0.2644, 0.95, 0.4246], ["O", 0.581, 0.6156, 0.6963], ["Ga", 0.4803, 0.5797, 0.4325], ["O", 0.7131, 0.9368, 0.2449], ["O", 0.5507, 0.764, 0.4387], ["O", 0.212, 0.7258, 0.6035], ["Ta", 0.0665, 0.1204, 0.3693], ["O", 0.6162, 0.0681, 0.8044], ["Ga", 0.9039, 0.1323, 0.4666], ["Ga", 0.1258, 0.6481, 0.6633], ["Ga", 0.5876, 0.5365, 0.326], ["Ga", 0.3918, 0.1289, 0.3992], ["O", 0.0682, 0.2446, 0.4273], ["O", 0.4489, 0.2478, 0.4635], ["Ta", 0.6802, 0.9152, 0.8023], ["O", 0.5102, 0.5243, 0.4959], ["O", 0.6852, 0.7244, 0.3314], ["Ga", 0.8422, 0.5913, 0.7004], ["Ga", 0.0716, 0.5851, 0.3619], ["O", 0.0674, 0.9233, 0.7709], ["Ga", 0.7216, 0.8386, 0.4003], ["Ga", 0.7694, 0.3867, 0.3098], ["O", 0.8439, 0.0731, 0.7943], ["O", 0.9514, 0.4494, 0.3155], ["Ga", 0.8359, 0.5192, 0.5841], ["Ga", 0.6238, 0.8236, 0.2963], ["Ta", 0.2954, 0.7302, 0.779], ["O", 0.5526, 0.1253, 0.4061], ["Ga", 0.8117, 0.5926, 0.4052], ["O", 0.7693, 0.137, 0.4275], ["Ga", 0.8907, 0.7976, 0.765], ["Ga", 0.5824, 0.7647, 0.677], ["O", 0.9003, 0.3668, 0.7954], ["O", 0.4333, 0.7044, 0.2932], ["Ga", 0.1553, 0.6135, 0.5471], ["O", 0.3115, 0.5427, 0.462], ["O", 0.1802, 0.4668, 0.3519], ["O", 0.7653, 0.8138, 0.5271], ["O", 0.303, 0.1437, 0.721], ["O", 0.9484, 0.5852, 0.6482], ["Ga", 0.3209, 0.2466, 0.6626], ["O", 0.4435, 0.2098, 0.3341], ["Ga", 0.9717, 0.2478, 0.7886], ["O", 0.9037, 0.6346, 0.7691], ["H", 0.1869, 0.7987, 0.2321], ["H", 0.196, 0.4098, 0.2254], ["H", 0.3186, 0.8274, 0.2033], ["H", 0.9212, 0.3134, 0.2088], ["H", 0.7821, 0.5324, 0.864], ["H", 0.5687, 0.0391, 0.8371], ["H", 0.7153, 0.0242, 0.8891], ["H", 0.8038, 0.2709, 0.9144]]}, "definitions": "The barrier for holes is the channel's valence edge less the insulator's, and that for electrons is the insulator's conduction edge less the channel's. By our own rule, the glass's valence edge passes over one filled level for every 20 anions, which in oxides usually puts it 0.2 to 0.7 eV under the highest, and with nitrogen can put it further. Its conduction edge passes over up to as many empty levels that are spread over fewer than ten atoms.", "run_times": ["r²SCAN and HSE06 on the channel in our DFT code, 2 runs (3 to 12 atoms): 10 to 58 s each on 16 vCPUs (AMD EPYC).", "melt, quench and vibrations of the glass with PET-MAD, 6 runs (120 atoms): 2,611 to 5,065 s each on 4 vCPUs (AMD EPYC).", "r²SCAN relaxation of the glass in our DFT code, 6 runs (120 atoms): 136 to 478 s each on 16 vCPUs (AMD EPYC, Intel Xeon).", "levels of the glass in our DFT code, once with HSE06 and twice with dielectric-dependent PBE0, 6 runs (120 atoms): 366 to 683 s each on 16 vCPUs (AMD EPYC).", "melt and quench of the film with PET-MAD, 16 runs (152 atoms): 1,790 to 2,991 s each on 4 vCPUs (AMD EPYC).", "relaxation of the sheet on the film with PET-MAD and D3, 16 runs (188 atoms): 511 to 848 s each on 4 vCPUs (AMD EPYC).", "r²SCAN+rVV10 relaxation of the stack in our DFT code, 16 runs (188 atoms): 92 to 250 s each on 16 vCPUs (AMD EPYC, Intel Xeon)."]}